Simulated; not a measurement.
{"series": "The ions of HfMe₂₋ₙClₙ, in the gas", "what_changes": "the number of Me ligands that Cl replaces, n", "about": "These values are gathered from the members' own records, and the series may have further members that aren't given here. A pair of members is compared in the methods that have both. The methods disagree on it if two put it in opposite orders, each by more than any stated margin, and it's otherwise too close to tell if one is within that margin. Signs are counted likewise. A percentage is null where the mean size is within the margin. Agreement between methods doesn't show that they're right.", "quantities": [{"quantity": "the vertical ionisation energy, in eV", "methods_and_checks": ["Single points in PySCF, in a triple-zeta basis with diffuse functions (quadruple zeta for CCSD(T)), on ωB97X-D3(BJ) structures, with a shared spin–orbit shift and, unless the value is vertical, zero-point energy. A member may never have been made. The check that follows covers only the members that are marked as within it. On 24 measured vertical ionisation energies of transition metals' compounds (d⁰ and d¹⁰ halides and oxides, metallocenes and two carbonyls), ωB97M-V is off by a mean of 0.22 eV (2.3%), which passes the limit of 5% that was set beforehand, as do its trends."], "members": [{"member": "HfMe2", "ωB97M-V": 6.67, "PBE0-D3(BJ)": 6.52, "r²SCAN-D4": 6.53, "B2GP-PLYP-D3(BJ)": 6.57, "CCSD(T)": 6.8}, {"member": "HfMeCl", "note": "In the reference determinant of CCSD(T), HfMeCl is a mixture of spins (⟨S²⟩ is 0.49, against 0.00 for a pure singlet), which makes CCSD(T) less sure.", "ωB97M-V": 7.33, "PBE0-D3(BJ)": 7.18, "r²SCAN-D4": 7.18, "B2GP-PLYP-D3(BJ)": 7.21, "CCSD(T)": 7.34}, {"member": "HfCl2", "note": "In the reference determinant of CCSD(T), HfCl2 is a mixture of spins (⟨S²⟩ is 0.51, against 0.00 for a pure singlet), which makes CCSD(T) and B2GP-PLYP-D3(BJ) less sure.", "ωB97M-V": 8.28, "PBE0-D3(BJ)": 8.09, "r²SCAN-D4": 8.15, "B2GP-PLYP-D3(BJ)": 8.03, "CCSD(T)": 8.15}], "agreement": {"margin": 0.05, "all methods": {"on_each_member's_sign": {"agree": 3, "disagree": 0}, "on_each_pair's_order": {"agree": 3, "disagree": 0}}, "PBE0-D3(BJ) against ωB97M-V": {"on_each_member's_sign": {"agree": 3, "disagree": 0}, "on_each_pair's_order": {"agree": 3, "disagree": 0}, "mean_difference": -0.163, "mean_absolute_difference_as_percent_of_the_mean_size": 2.2, "mean_absolute_difference_in_changes_between_members_as_percent_of_their_mean_size": 2.5}, "r²SCAN-D4 against ωB97M-V": {"on_each_member's_sign": {"agree": 3, "disagree": 0}, "on_each_pair's_order": {"agree": 3, "disagree": 0}, "mean_difference": -0.14, "mean_absolute_difference_as_percent_of_the_mean_size": 1.9, "mean_absolute_difference_in_changes_between_members_as_percent_of_their_mean_size": 1.2}, "B2GP-PLYP-D3(BJ) against ωB97M-V": {"on_each_member's_sign": {"agree": 3, "disagree": 0}, "on_each_pair's_order": {"agree": 3, "disagree": 0}, "mean_difference": -0.157, "mean_absolute_difference_as_percent_of_the_mean_size": 2.1, "mean_absolute_difference_in_changes_between_members_as_percent_of_their_mean_size": 9.3}, "CCSD(T) against ωB97M-V": {"on_each_member's_sign": {"agree": 3, "disagree": 0}, "on_each_pair's_order": {"agree": 3, "disagree": 0}, "mean_difference": 0.00333, "mean_absolute_difference_as_percent_of_the_mean_size": 1.2, "mean_absolute_difference_in_changes_between_members_as_percent_of_their_mean_size": 16.1}}}, {"quantity": "the adiabatic ionisation energy, in eV", "methods_and_checks": ["Single points in PySCF, in a triple-zeta basis with diffuse functions (quadruple zeta for CCSD(T)), on ωB97X-D3(BJ) structures, with a shared spin–orbit shift and, unless the value is vertical, zero-point energy. A member may never have been made. Each ion has the lowest form that any start reached. Other isomers weren't searched for, and may lie lower. The check that follows covers only the members that are marked as within it. On 23 measured adiabatic ionisation energies of transition metals' compounds (small oxides, carbonyls, Cp compounds and three monofluorides), ωB97M-V is off by a mean of 0.22 eV (2.9%), which passes the limit of 5% that was set beforehand, as do its trends."], "members": [{"member": "HfMe2", "ωB97M-V": 6.45, "PBE0-D3(BJ)": 6.26, "r²SCAN-D4": 6.23, "B2GP-PLYP-D3(BJ)": 6.34, "CCSD(T)": 6.6}, {"member": "HfMeCl", "note": "In the reference determinant of CCSD(T), HfMeCl is a mixture of spins (⟨S²⟩ is 0.49, against 0.00 for a pure singlet), which makes CCSD(T) less sure.", "ωB97M-V": 6.99, "PBE0-D3(BJ)": 6.79, "r²SCAN-D4": 6.74, "B2GP-PLYP-D3(BJ)": 6.86, "CCSD(T)": 7.03}, {"member": "HfCl2", "note": "In the reference determinant of CCSD(T), HfCl2 is a mixture of spins (⟨S²⟩ is 0.51, against 0.00 for a pure singlet), which makes CCSD(T) and B2GP-PLYP-D3(BJ) less sure.", "ωB97M-V": 7.66, "PBE0-D3(BJ)": 7.4, "r²SCAN-D4": 7.34, "B2GP-PLYP-D3(BJ)": 7.46, "CCSD(T)": 7.61}], "agreement": {"margin": 0.05, "all methods": {"on_each_member's_sign": {"agree": 3, "disagree": 0}, "on_each_pair's_order": {"agree": 3, "disagree": 0}}, "PBE0-D3(BJ) against ωB97M-V": {"on_each_member's_sign": {"agree": 3, "disagree": 0}, "on_each_pair's_order": {"agree": 3, "disagree": 0}, "mean_difference": -0.217, "mean_absolute_difference_as_percent_of_the_mean_size": 3.1, "mean_absolute_difference_in_changes_between_members_as_percent_of_their_mean_size": 5.8}, "r²SCAN-D4 against ωB97M-V": {"on_each_member's_sign": {"agree": 3, "disagree": 0}, "on_each_pair's_order": {"agree": 3, "disagree": 0}, "mean_difference": -0.263, "mean_absolute_difference_as_percent_of_the_mean_size": 3.7, "mean_absolute_difference_in_changes_between_members_as_percent_of_their_mean_size": 8.3}, "B2GP-PLYP-D3(BJ) against ωB97M-V": {"on_each_member's_sign": {"agree": 3, "disagree": 0}, "on_each_pair's_order": {"agree": 3, "disagree": 0}, "mean_difference": -0.147, "mean_absolute_difference_as_percent_of_the_mean_size": 2.1, "mean_absolute_difference_in_changes_between_members_as_percent_of_their_mean_size": 7.4}, "CCSD(T) against ωB97M-V": {"on_each_member's_sign": {"agree": 3, "disagree": 0}, "on_each_pair's_order": {"agree": 3, "disagree": 0}, "mean_difference": 0.0467, "mean_absolute_difference_as_percent_of_the_mean_size": 1.1, "mean_absolute_difference_in_changes_between_members_as_percent_of_their_mean_size": 16.5}}}, {"quantity": "the adiabatic electron affinity, in eV"}, {"quantity": "the peak of the total cross section for ionisation by electrons, in Å²", "methods_and_checks": ["The binary-encounter-Bethe (BEB) model, on PySCF's Hartree–Fock orbitals with its threshold moved to DFT's ionisation energy, or on G₀W₀'s levels from ωB97X-D3(BJ). Both have core potentials beyond Ne. On 1 measured peak cross section of a transition metal's compound, BEB on Hartree–Fock's levels is off by 0.30 Å² (2.0%), but that is too few to judge."], "members": [{"member": "HfMe2", "BEB on Hartree–Fock's levels": 12.1, "BEB on G₀W₀'s levels": 13.4}, {"member": "HfMeCl", "note": "In the reference determinant of CCSD(T), HfMeCl is a mixture of spins (⟨S²⟩ is 0.49, against 0.00 for a pure singlet), which makes CCSD(T) less sure.", "BEB on Hartree–Fock's levels": 11.5, "BEB on G₀W₀'s levels": 12.7}, {"member": "HfCl2", "note": "In the reference determinant of CCSD(T), HfCl2 is a mixture of spins (⟨S²⟩ is 0.51, against 0.00 for a pure singlet), which makes CCSD(T) and B2GP-PLYP-D3(BJ) less sure.", "BEB on Hartree–Fock's levels": 11.0, "BEB on G₀W₀'s levels": 12.1}], "agreement": {"BEB on G₀W₀'s levels against BEB on Hartree–Fock's levels": {"on_each_member's_sign": {"agree": 3, "disagree": 0}, "on_each_pair's_order": {"agree": 3, "disagree": 0}, "mean_difference": 1.2, "mean_absolute_difference_as_percent_of_the_mean_size": 10.4, "mean_absolute_difference_in_changes_between_members_as_percent_of_their_mean_size": 18.2}}}, {"quantity": "the mean static electronic polarisability, in Å³", "methods_and_checks": ["ωB97M-V without its VV10 term, in PySCF, with all electrons in x2c-TZVPPall and diffuse functions. The polarisability is the electronic part alone, from the dipole in small static fields. The check that follows covers only the members that are marked as within it. On 16 measured polarisabilities (of hydrides, halides, three metallocenes and OsO4), ωB97M-V is off by a mean of 0.31 Å³ (3.6%), which passes the limit of 6% that was set beforehand, as do its trends."], "members": [{"member": "HfMe2", "ωB97M-V": 15.6}, {"member": "HfMeCl", "note": "In the reference determinant of CCSD(T), HfMeCl is a mixture of spins (⟨S²⟩ is 0.49, against 0.00 for a pure singlet), which makes CCSD(T) less sure.", "ωB97M-V": 14.2}, {"member": "HfCl2", "note": "In the reference determinant of CCSD(T), HfCl2 is a mixture of spins (⟨S²⟩ is 0.51, against 0.00 for a pure singlet), which makes CCSD(T) and B2GP-PLYP-D3(BJ) less sure.", "ωB97M-V": 12.6}]}]}